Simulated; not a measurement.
{"property": "hyperfine couplings of a paramagnetic defect, as ESR and ENDOR would see them", "host": "silicon", "formula": "Si", "defect": "an interstitial Y", "symbol": "Y_i", "charge": 1, "spin_S": "1", "method": "Every coupling is calculated by DFT, and not measured, in the plane-wave PAW program VASP 6.6.1 (a patched build), with the tensors as in Szász, Hornos, Marsman and Gali (Phys. Rev. B 88, 075202). Each is under its method's name: the screened hybrid HSE06; DD-PBE0, an unscreened hybrid with a share of 1/ε∞ = 0.089 of exact exchange (with ε∞ from HSE06 in our DFT code); the meta-GGA r²SCAN; or the GGA PBEsol. With less exact exchange a trapped carrier tends to spread further. The cell has 216 sites, on r²SCAN's lattice from our DFT code, with the Γ point alone, a cutoff of 400 eV and the PAW files Si_GW and Y_sv. The starting structure and the spin came from an earlier search over sites, shapes and spins, in r²SCAN and HSE06 in our DFT code. HSE06 relaxed it at that spin, aiming at forces under 0.05 eV/Å. Each method was then made self-consistent at that one structure and spin, from HSE06's orbitals. To show the one k-point's error, which is probably smaller in the hybrids, PBEsol was also run on a 2×2×2 Monkhorst–Pack mesh. It leaves out the frozen core's polarisation at Si and Y. No zero-field splitting is given, since this method can't give one for spins on heavier atoms or on separate anions. The calculation is scalar-relativistic, with no spin–orbit coupling, and so has no g shift and no orbital term. It has no vibrations either. Nuclear spins, moments and abundances are from EasySpin's table, after Stone (IAEA INDC(NDS)-0658 and 0650).", "lab_check": "Couplings of a host's own d metal, or of a guest like it, with spin in its d shell are hardly checked, and may be as poor as those of other transition metals. For transition-metal guests' own nuclei, the method missed its check against 28 measured couplings: HSE06's median error in a coupling's size was 39%, with 8 within 30%. DD-PBE0's was 39%, r²SCAN's 51% and PBEsol's 48%. Even the 16 d³ and d⁵ ions of V to Fe, which have little orbital moment, were all too small in size in HSE06, by 30 to 57%. The 5 d⁷ and d⁸ ions of Co, Ni and Cu, whose orbital term is left out, were all too large, by 15 to 216%. For nuclei other than transition-metal guests' own, the method passed its check against 73 measured couplings of 45 centres: HSE06's median error in a coupling's size was 7%, with 65 within 30%. DD-PBE0's was 7%, r²SCAN's 10% and PBEsol's 19%. HSE06's median error in 16 measured quadrupole couplings' sizes was 8%, and 58 of 71 centres had the point group of their source's model. Signs weren't checked, and many of the measured values were read from abstracts or from others' tables. Another 8 measured centres have no finished calculation.", "known_error": "In tests in HSE06 on a few centres, the largest coupling of the atom with the most spin changed by up to 7% in a cell twice as large (5 centres, in SiC, AlN, Si₃N₄ and HfO₂), by up to 3% with a higher cutoff and finer grids (9 centres), and by under 1% when relaxed further (10). In the first two of those tests, weaker couplings changed by up to 11% and 6%. All of those were at the Γ point. For five more centres in smaller cells of InGaZnO₄, In₂O₃ and ZnO, three of them at a mean-value point, the higher cutoff and finer grids changed none by over 4%. In narrower gaps the spin reaches further, and the errors are larger: for Se⁺ in Si, in PBEsol, 512 sites on a mesh changed the nearest Si's coupling by about 20%, and a weaker one by over a factor of two. Each PAW file was tested on a few small radicals or free ions, against all-electron X2C in PySCF in the same functional, with the coupling's operator by our own code. Each isotope below has VASP's error in a for the worst test with s-like spin, and for the worst with pure p or d spin, whose a comes from polarisation alone, where there was such a test. Those errors are percentages of the all-electron HSE06 value, and a positive one lies on the side away from zero. With p or d spin, much of r²SCAN's and PBEsol's difference from HSE06 in a is this error in the core's treatment, so b and the atoms' spins compare the functionals more fairly. The field gradients weren't tested in that way. Quadrupole couplings of B, Zn, Ga, Ge and In may be somewhat off. Searching 47 defects again, with three times the random moves, found a state that was over 0.1 eV lower at 5 of their 154 stable charges (3%), all in oxides.", "definitions": "Couplings are for H = S·A·I, with the state's whole spin S, and include the sign of the isotope's magnetic moment. The isotropic part a is the contact term. The axial part b is half of the dipolar principal value of largest size, so an axial tensor has a + 2b along its axis and a − b across it. At g = 2, 28.0 MHz splits a line by 1 mT. Vzz is the electric field gradient's principal value of largest size, and η is |Vxx − Vyy|/|Vzz|. In the methods other than HSE06, b and Vzz are from the principal values whose axes lie nearest to HSE06's. An atom's spin is the net spin, in electrons, of all the space that is nearer to it than to any other atom, so a vacancy's is shared among its neighbours. The parts by angular momentum are those within its PAW sphere, which misses much of a diffuse orbital and can take in some of a neighbour's. Places are in Å from the defect's middle. They and the axes are in the Cartesian frame of the primitive cell below. A small v is a vacancy.", "notes": ["Another state, with S = 0, was relaxed too, and in HSE06 lies 0.04 eV above this one, which is too close to tell which is the ground state.", "Spin lies in the d shell of Y. Except in high-spin d⁵ and octahedral d³, the missing orbital term can change its couplings by up to a factor of three, or even their sign."], "structure_in_HSE06": {"in_words": "One Y lies between the sites, with 10 Si at 2.56 to 2.87 Å.", "atoms_as_element_x_y_z_spin": ["Y 0.00 0.00 0.00 0.34", "Si 1.46 1.49 -1.49 0.05", "Si -1.50 1.50 1.45 0.05", "Si -1.50 -1.45 -1.50 0.05", "Si 1.51 -1.50 1.51 0.06", "Si 0.02 -2.81 0.02 0.08", "Si 0.03 -0.02 2.82 0.08", "Si 2.82 -0.02 0.02 0.08", "Si -2.87 0.00 0.00 0.12", "Si 0.00 -0.01 -2.87 0.12", "Si 0.00 2.87 0.00 0.12"]}, "spin_on_all_atoms_by_element": {"HSE06": {"Si": 1.66, "Y": 0.34}, "DD-PBE0": {"Si": 1.71, "Y": 0.29}, "r²SCAN": {"Si": 1.69, "Y": 0.3}, "PBEsol": {"Si": 1.77, "Y": 0.23}, "PBEsol on the mesh": {"Si": 1.73, "Y": 0.27}}, "isotopes": {"⁸⁹Y": {"I": "1/2", "γ/2π_MHz/T": -2.095, "natural_abundance_percent": 100.0, "tests_on_radicals": {"with pure d spin": "none", "with s-like spin": {"all_electron_a_in_HSE06_MHz": -782, "VASP's_error_percent": {"HSE06": 3, "r²SCAN": 4, "PBEsol": 3}}, "VASP's_error_in_b_in_HSE06_percent": 8}}, "²⁹Si": {"I": "1/2", "γ/2π_MHz/T": -8.465, "natural_abundance_percent": 4.6832, "tests_on_radicals": {"with s-like spin": {"all_electron_a_in_HSE06_MHz": -416, "VASP's_error_percent": {"HSE06": 1, "r²SCAN": -5, "PBEsol": 2}}, "with pure p spin": {"all_electron_a_in_HSE06_MHz": -145, "VASP's_error_percent": {"HSE06": 3, "r²SCAN": -15, "PBEsol": 8}}, "VASP's_error_in_b_in_HSE06_percent": -1}}}, "about_the_shells": "No symmetry was imposed on the runs. The approximate point group has those of the crystal's operations that keep the nearby atoms within 0.07 Å (0.2 Å in a flexible network, if its bonds match), and the main spins and their couplings within 15%, in HSE06 or on a mesh if one was run. Spins and tensors are averaged over it, since the supercell and its k-point often have less symmetry than the defect. Where they split like nuclei by more than that, the group found is too low. A shell is the nuclei of one element that lie about as far from the defect's middle and whose principal values match within about 5% of the largest, by symmetry or by chance. Its values are their mean, and its place, neighbours and axis are those of one of them. Only the defect's own atoms, those with the most spin and the most strongly coupled are given, and none that lies nearly as close to the defect's image in the next cell. The values are for one frozen structure, whose spin can be gathered on fewer atoms than ESR finds. A real centre that hops or tunnels between like distortions shows their average, and one on another of the host's sites may differ.", "approximate_point_group": "C3v", "shells": [{"nucleus": "⁸⁹Y", "count": 1, "role": "the defect's own and the one with the most spin in HSE06", "place_Å": "0.00 0.00 0.00", "neighbours": "10 Si at 2.56 to 2.87 Å", "spin_on_each_atom": {"HSE06": 0.338, "DD-PBE0": 0.294, "r²SCAN": 0.305, "PBEsol": 0.23, "PBEsol on the mesh": 0.269}, "spin_in_its_sphere_in_HSE06": {"s": 0.005, "p": 0.023, "d": 0.311, "f": 0.001}, "isotropic_a_MHz": {"HSE06": 0.41, "DD-PBE0": -0.21, "r²SCAN": -1.26, "PBEsol": 0.1, "PBEsol on the mesh": -0.99}, "axial_b_MHz": {"HSE06": 0.65, "DD-PBE0": 0.61, "r²SCAN": 0.49, "PBEsol": 0.52, "PBEsol on the mesh": 0.63}, "principal_values_in_HSE06_MHz": [1.7, -0.24, -0.24], "axis_of_b_in_HSE06": "0.58 -0.58 0.58"}, {"nucleus": "²⁹Si", "count": 3, "place_Å": "-1.50 -1.45 -1.50", "from_the_nearest_atom_with_the_most_spin_Å": 2.57, "neighbours": "4 Si at 2.31 to 2.55 Å and 1 Y at 2.57 Å", "spin_on_each_atom": {"HSE06": 0.048, "DD-PBE0": 0.047, "r²SCAN": 0.043, "PBEsol": 0.044, "PBEsol on the mesh": 0.053}, "spin_in_its_sphere_in_HSE06": {"s": 0.008, "p": -0.003, "d": 0.009}, "isotropic_a_MHz": {"HSE06": -37.8, "DD-PBE0": -36.8, "r²SCAN": -33.7, "PBEsol": -35.8, "PBEsol on the mesh": -33.9}, "axial_b_MHz": {"HSE06": -1.75, "DD-PBE0": -1.31, "r²SCAN": -1.95, "PBEsol": -0.73, "PBEsol on the mesh": -0.91}, "principal_values_in_HSE06_MHz": [-41.2, -36.2, -35.8], "axis_of_b_in_HSE06": "0.62 0.47 0.62"}, {"nucleus": "²⁹Si", "count": 6, "place_Å": "-1.37 -4.11 1.38", "from_the_nearest_atom_with_the_most_spin_Å": 4.55, "neighbours": "4 Si at 2.34 to 2.36 Å", "spin_on_each_atom": {"HSE06": 0.011, "DD-PBE0": 0.012, "r²SCAN": 0.011, "PBEsol": 0.012, "PBEsol on the mesh": 0.012}, "spin_in_its_sphere_in_HSE06": {"s": 0.003, "d": 0.001}, "isotropic_a_MHz": {"HSE06": -12.8, "DD-PBE0": -13.2, "r²SCAN": -12.3, "PBEsol": -14.1, "PBEsol on the mesh": -11.3}, "axial_b_MHz": {"HSE06": -0.1, "DD-PBE0": -0.08, "r²SCAN": -0.04, "PBEsol": -0.07, "PBEsol on the mesh": -0.15}, "principal_values_in_HSE06_MHz": [-13.0, -12.7, -12.7], "axis_of_b_in_HSE06": "0.51 0.67 -0.54"}, {"nucleus": "²⁹Si", "count": 3, "place_Å": "0.00 -0.01 -2.87", "from_the_nearest_atom_with_the_most_spin_Å": 2.87, "neighbours": "4 Si at 2.33 to 2.50 Å and 1 Y at 2.87 Å", "spin_on_each_atom": {"HSE06": 0.115, "DD-PBE0": 0.107, "r²SCAN": 0.115, "PBEsol": 0.093, "PBEsol on the mesh": 0.096}, "spin_in_its_sphere_in_HSE06": {"s": 0.001, "p": 0.032, "d": 0.002}, "isotropic_a_MHz": {"HSE06": -2.85, "DD-PBE0": -1.53, "r²SCAN": -5.51, "PBEsol": -1.7, "PBEsol on the mesh": -3.6}, "axial_b_MHz": {"HSE06": -4.96, "DD-PBE0": -4.6, "r²SCAN": -5.12, "PBEsol": -3.9, "PBEsol on the mesh": -3.88}, "principal_values_in_HSE06_MHz": [-12.8, 2.85, 1.39], "axis_of_b_in_HSE06": "0.71 0.71 0.00"}, {"nucleus": "²⁹Si", "count": 3, "place_Å": "4.12 -4.12 1.35", "from_the_nearest_atom_with_the_most_spin_Å": 5.99, "neighbours": "4 Si at 2.35 to 2.36 Å", "spin_on_each_atom": {"HSE06": 0.007, "DD-PBE0": 0.007, "r²SCAN": 0.008, "PBEsol": 0.008, "PBEsol on the mesh": 0.008}, "spin_in_its_sphere_in_HSE06": {"s": 0.002, "p": 0.001}, "isotropic_a_MHz": {"HSE06": -10.3, "DD-PBE0": -10.5, "r²SCAN": -10.6, "PBEsol": -11.2, "PBEsol on the mesh": -10.0}, "axial_b_MHz": {"HSE06": -0.19, "DD-PBE0": -0.19, "r²SCAN": -0.2, "PBEsol": -0.19, "PBEsol on the mesh": -0.18}, "principal_values_in_HSE06_MHz": [-10.6, -10.1, -9.99], "axis_of_b_in_HSE06": "0.66 -0.66 -0.35"}, {"nucleus": "²⁹Si", "count": 3, "place_Å": "-2.81 -2.82 -2.81", "from_the_nearest_atom_with_the_most_spin_Å": 4.87, "neighbours": "4 Si at 2.31 to 2.35 Å", "spin_on_each_atom": {"HSE06": 0.006, "DD-PBE0": 0.008, "r²SCAN": 0.005, "PBEsol": 0.01, "PBEsol on the mesh": 0.01}, "spin_in_its_sphere_in_HSE06": {"s": 0.002, "p": -0.002, "d": 0.001}, "isotropic_a_MHz": {"HSE06": -8.21, "DD-PBE0": -8.09, "r²SCAN": -7.73, "PBEsol": -7.28, "PBEsol on the mesh": -7.19}, "axial_b_MHz": {"HSE06": 0.16, "DD-PBE0": 0.1, "r²SCAN": 0.15, "PBEsol": 0.04, "PBEsol on the mesh": 0.07}, "principal_values_in_HSE06_MHz": [-8.45, -8.29, -7.88], "axis_of_b_in_HSE06": "0.40 0.82 0.40"}, {"nucleus": "²⁹Si", "count": 6, "place_Å": "-4.11 -4.11 -1.34", "from_the_nearest_atom_with_the_most_spin_Å": 5.97, "neighbours": "4 Si at 2.35 to 2.36 Å", "spin_on_each_atom": {"HSE06": 0.006, "DD-PBE0": 0.007, "r²SCAN": 0.008, "PBEsol": 0.009, "PBEsol on the mesh": 0.007}, "spin_in_its_sphere_in_HSE06": {"s": 0.001, "p": 0.001}, "isotropic_a_MHz": {"HSE06": -6.1, "DD-PBE0": -6.49, "r²SCAN": -6.31, "PBEsol": -7.35, "PBEsol on the mesh": -7.54}, "axial_b_MHz": {"HSE06": -0.29, "DD-PBE0": -0.32, "r²SCAN": -0.35, "PBEsol": -0.36, "PBEsol on the mesh": -0.2}, "principal_values_in_HSE06_MHz": [-6.67, -5.84, -5.77], "axis_of_b_in_HSE06": "0.74 0.65 -0.14"}, {"nucleus": "²⁹Si", "count": 3, "place_Å": "2.82 -0.02 0.02", "from_the_nearest_atom_with_the_most_spin_Å": 2.82, "neighbours": "4 Si at 2.34 to 2.54 Å and 1 Y at 2.82 Å", "spin_on_each_atom": {"HSE06": 0.079, "DD-PBE0": 0.075, "r²SCAN": 0.078, "PBEsol": 0.066, "PBEsol on the mesh": 0.069}, "spin_in_its_sphere_in_HSE06": {"p": 0.012, "d": 0.004}, "isotropic_a_MHz": {"PBEsol": 1.3, "PBEsol on the mesh": -0.84}, "axial_b_MHz": {"HSE06": -1.97, "DD-PBE0": -1.82, "r²SCAN": -2.09, "PBEsol": -1.48, "PBEsol on the mesh": -1.7}, "principal_values_in_HSE06_MHz": [4.53, 3.55, -1.87], "axis_of_b_in_HSE06": "-0.54 0.60 -0.60"}], "agreement_between_methods": {"about": "Each is against HSE06. The overlap is 1 − Σ|s − s′|/Σ(|s| + |s′|) over all atoms, and is 1 where their spins are the same. The counts and the mean are over the shells above that have a principal value of 5 MHz or more in HSE06, and the mean is of the changes' sizes, in the principal value whose axis lies nearest to that of HSE06's largest.", "DD-PBE0": {"overlap_of_the_atoms'_spins": 0.96, "shells_with_the_same_sign_of_a": "6 of 6", "same_strongest_shell": true, "mean_change_in_the_largest_principal_value_percent": 6}, "r²SCAN": {"overlap_of_the_atoms'_spins": 0.96, "shells_with_the_same_sign_of_a": "6 of 6", "same_strongest_shell": true, "mean_change_in_the_largest_principal_value_percent": 9}, "PBEsol": {"overlap_of_the_atoms'_spins": 0.88, "shells_with_the_same_sign_of_a": "6 of 6", "same_strongest_shell": true, "mean_change_in_the_largest_principal_value_percent": 15}}, "host_crystal": {"space_group": "Fd-3m", "primitive_cell_Å": ["0.0000 2.7221 -2.7221", "-2.7221 -2.7221 0.0000", "0.0000 2.7221 2.7221"], "supercell_matrix": [[-3, -6, -3], [-3, 0, 3], [-3, 0, -3]], "nearest_image_Å": 16.3}, "run_times": ["a rough start in PBEsol or PBEsol+U, an HSE06 relaxation, and the couplings in HSE06 and then in the three other methods, and in PBEsol on a mesh, in VASP (217 atoms): 6,570 s on 32 vCPUs (AMD EPYC).", "a rough start in PBEsol or PBEsol+U and an HSE06 relaxation of the other state, in VASP (217 atoms): 3,286 s on 32 vCPUs (AMD EPYC)."]}